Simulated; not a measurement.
{"formula": "LaNiSb", "space_group": "P-6m2", "property": "electric field gradients and quadrupole couplings", "method": {"name": "r²SCAN", "program": "our DFT code", "known_error": "In our tests on 74 crystals, 83 quadrupole couplings of various elements lay typically 10% from the measured ones, and within 25% four times in five, though small ones can be far off."}, "notes": ["The gradients are for atoms at rest. Vzz is the tensor's principal value of largest size. A coupling is the size of eQVzz/h, for the isotope's tabulated quadrupole moment Q (Stone, IAEA, INDC(NDS)-0833, 2021).", "Spin–orbit coupling is left out, which can move the gradients at and beside Sb. In our tests it moved some heavy elements' by next to nothing, and Bi's in Bi₂Se₃ by over half.", "The gradient at Ni is less sure than the known error says. In our repeats of gradients over 0.3 × 10²¹ V/m² that passed our other checks, our DFT code's and VASP's sizes differed by over a quarter at 17 of 48 sites of Ni and 12 of 44 of Ir, against 4% of all others."], "caution": "Some of these results are doubtful; see the notes after them.", "values": {"sites": {"La": {"Vzz_1e21_V_per_m2": -3.95, "asymmetry": 0.0, "isotope": "139La", "quadrupole_coupling_size_MHz": 19.7, "highest_NQR_line_MHz": 4.22}, "Ni": {"Vzz_1e21_V_per_m2": 6.33, "asymmetry": 0.0, "isotope": "61Ni", "quadrupole_coupling_size_MHz": 24.8, "highest_NQR_line_MHz": 12.4}, "Sb": {"Vzz_1e21_V_per_m2": -4.61, "asymmetry": 0.0, "Vzz_axis": "along c", "isotope": "121Sb", "quadrupole_coupling_size_MHz": 60.5, "highest_NQR_line_MHz": 18.2}}}, "structure": {"cell": {"a": 4.386, "c": 4.303}, "sites": [["La", "1a", 0, 0, 0], ["Ni", "1d", "1/3", "2/3", 0.5], ["Sb", "1f", "2/3", "1/3", 0.5]], "relaxed_in": "r²SCAN", "starting_structure": "a guess, made by putting other elements into another crystal's structure, and relaxing or resizing it with learned potentials"}, "ground_state": {"method": "r²SCAN", "program": "our DFT code", "energy_above_hull_meV_per_atom": 69, "magnetic_order": "none"}, "notes_on_the_results": {"notes": ["By Löwdin's projections, Sb's p orbital along the axis of Vzz holds 1.33 electrons, and the two across it 1.27 each on average. These counts move charge from anions to cations, so they compare only between sites with like neighbours, and to about 0.03 electron. In our tests an imbalance of under 0.2 electron followed the gradient poorly.", "At La and Ni, a coarser mesh of k-points may change the gradient by up to a quarter, or by 0.04 × 10²¹ V/m² where it is small.", "The remaining notes are on the crystal's structure and ground state.", "Another structure of this formula, one from the Materials Project in space group P6_3/mmc, lies 15 meV per atom below the crystal."]}, "run_times": {"this_property": ["Our DFT code, r²SCAN single point with electric field gradients (3 atoms, 26×26×26 k-mesh): 25 s on 16 vCPUs (Intel Xeon).", "Our DFT code, r²SCAN single point with electric field gradients (3 atoms, 19×19×19 k-mesh): 50 s on 4 vCPUs (Intel Xeon).", "Our DFT code, r²SCAN single point (3 atoms, 3,600 k-points): 48 s on 4 vCPUs (Intel Xeon).", "Together these used 13 vCPU-minutes."]}}